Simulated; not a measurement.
{"formula": "Ti8NiCu3", "space_group": "P4/mmm", "property": "Bader charges", "method": {"name": "r²SCAN, with Bader's analysis of the density", "program": "our DFT code", "known_error": "In our tests on over 100 crystals, our DFT code's and VASP's mean charges of an element differed by 0.01 e in the median, and by about 0.3 e at most, in perchlorates, where our DFT code's match a calculation with all the electrons."}, "notes": ["A Bader charge is not an oxidation state: in a salt it's usually smaller, and in an alloy it also counts how the atoms share the space.", "Our own script averages the atoms' charges, and gives any maximum of the density on a bond between two like atoms of a non-metal or metalloid to those atoms.", "Electrons between the atoms, as in an electride, count as an atom's unless the density has a maximum there."], "caution": "Some of these results are doubtful; see the notes after them.", "structure": {"cell": {"a": 2.94, "c": 20.867}, "sites": [["Ti", "2g", 0, 0, 0.1641], ["Ti", "2g", 0, 0, 0.3279], ["Ti", "2h", 0.5, 0.5, 0.0746], ["Ti", "2h", 0.5, 0.5, 0.4181], ["Ni", "1a", 0, 0, 0], ["Cu", "1b", 0, 0, 0.5], ["Cu", "2h", 0.5, 0.5, 0.2459]], "relaxed_in": "r²SCAN", "starting_structure": "a calculated one from the Materials Project"}, "values": {"mean_charges_e": {"Ti": null, "Ni": -1.42, "Cu": -1.19}, "mean_basin_volumes_Å3": {"Ti": 13.0, "Ni": 17.5, "Cu": 18.1}, "electrons_outside_the_atoms_per_formula_unit": null}, "ground_state": {"method": "r²SCAN", "program": "our DFT code", "energy_above_hull_meV_per_atom": 1, "magnetic_order": "antiferromagnetic", "kind_of_order_is_decided_in_this_method": false}, "notes_on_the_results": {"notes": ["The density has maxima away from the nuclei, whose 1.02 electrons per formula unit belong to no atom.", "Some are so faint that a small change of the density could remove them. Ti has +0.75 e with them and about +0.62 without, so its charge is not settled.", "The basins leave out 3% of the cell, where the density is under 0.001 electrons per bohr³ or belongs to no atom.", "The remaining notes are on the crystal's structure and ground state.", "The magnetic order is undecided, since the lowest states are too close to rank with confidence. Only some starts reach its moments, and DFT often gives such a metal moments that the real one lacks, so this one's may not be real."]}, "run_times": {"this_property": ["Our DFT code, r²SCAN single point with Bader charges (24 atoms, 288 k-points, spin-polarised): 1.8 min on 16 vCPUs (AMD EPYC)."]}}